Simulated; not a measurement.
{"material": "amorphous Ba₂P₂O₇ on 4H-SiC", "family": "amorphous insulators on GaN and silicon carbide", "design": {"channel": "4H-SiC", "host": "P", "guest": "Ba", "share": 0.5, "nitrogen": 0}, "what": "one cell of amorphous Ba₂P₂O₇", "formula": "Ba18O63P18", "method": "Quenched from the melt with the learned potential PET-MAD, which also gave the vibrations, and relaxed with its cell in r²SCAN (our DFT code). The gap with vibrations is from one snapshot, so its difference from the gap at rest is noisy. A gap is at Γ. It passes over one filled level for every 20 anions, and up to as many empty ones that are spread over fewer than ten atoms. The optical permittivity is from r²SCAN in VASP.", "check_against_measurements": {"summary": "Barriers for holes were compared with 18 photoemission values from three groups, mostly of simple oxides on GaN. A change of insulator within one group's values was 0.63 eV off, against 1.03 eV for predicting no change, but among the metal oxides alone it was hardly better than predicting no change. Barriers for electrons failed the same check (1.6 eV off, no better than no change), and oxynitrides, the interface's own dipole and the other properties are unchecked.", "properties": {"barrier for holes": {"bar": "missed, with an error in a change of 0.63 eV, where 0.5 was allowed and predicting no change gives 1.03", "least_change_taken_as_resolved": "0.65 eV"}}, "failed": {"barrier for electrons": "an error in a change of 1.63 eV, against a bar of 0.50 and 1.60 for predicting no change"}}, "known_limit": "Against 12 measured cases on GaN and SiC, ten of this method's conduction edges were within about 0.8 eV, as often high as low. MgO's was about 3 eV too low, and that of an oxide of Al and Ti 1.5 eV too high. So a change in the barrier for electrons between insulators was no better than predicting none.", "caveats": ["By our own rule, a cell is partly crystallised if its cations' strongest Bragg peak is over half a perfect crystal's. Glassy ones have 0.15 to 0.4 of it, and some lie between.", "The hybrid's gaps of these glasses can miss those of real films by about 2 eV either way. Silica's is 9.9 eV against a measured 8.9 (Afanas'ev and Stesmans, 2000), and MgO's barriers on GaN are 2.3 eV for holes and 0.1 for electrons, against a measured 1.2 and 2.8 (Supardan and colleagues, 2019)."], "quench_ps": 13.8, "partly_crystallised": false, "density_g_cm3": 4.002, "optical_permittivity_zz": 2.581, "gap_ev": {"r2scan": 5.022, "hse06": 6.073, "dielectric_dependent_pbe0": 8.134, "dielectric_dependent_pbe0_with_vibrations": 7.901}, "cations": {"Ba": {"anions_around": 7.278, "median_bond_angstrom": 2.785}, "P": {"anions_around": 4.0, "median_bond_angstrom": 1.526}}, "largest_force_left_ev_angstrom": 0.069, "structure_from_learned_potential": {"lattice_angstrom": [[11.976, 0.0, 0.0], [0.0, 11.976, 0.0], [0.0, 0.0, 11.976]], "sites_fractional": [["O", 0.6713, 0.9825, 0.7218], ["P", 0.3418, 0.9619, 0.8514], ["O", 0.6941, 0.7939, 0.3826], ["O", 0.2346, 0.4045, 0.8248], ["P", 0.0248, 0.5303, 0.0439], ["P", 0.3415, 0.1867, 0.4676], ["O", 0.9377, 0.4526, 0.1047], ["P", 0.8226, 0.3841, 0.0614], ["O", 0.0236, 0.2359, 0.6121], ["O", 0.4258, 0.2821, 0.4356], ["Ba", 0.5064, 0.8181, 0.0344], ["O", 0.0141, 0.8396, 0.2259], ["O", 0.5218, 0.5284, 0.1937], ["O", 0.4129, 0.7219, 0.7136], ["O", 0.4513, 0.4422, 0.016], ["Ba", 0.8871, 0.3429, 0.7735], ["Ba", 0.7612, 0.6596, 0.9181], ["Ba", 0.6149, 0.7838, 0.5987], ["O", 0.5266, 0.833, 0.2598], ["Ba", 0.8943, 0.9361, 0.4059], ["O", 0.5631, 0.4275, 0.4285], ["O", 0.0602, 0.4927, 0.7503], ["P", 0.1467, 0.4945, 0.8436], ["Ba", 0.9373, 0.3125, 0.2951], ["O", 0.7127, 0.5876, 0.5516], ["O", 0.6871, 0.0536, 0.4404], ["O", 0.9689, 0.6253, 0.9835], ["O", 0.2206, 0.8064, 0.6574], ["O", 0.3086, 0.3333, 0.2174], ["P", 0.1125, 0.8081, 0.2987], ["P", 0.7512, 0.9227, 0.7996], ["O", 0.4601, 0.3843, 0.615], ["Ba", 0.3597, 0.9442, 0.3287], ["O", 0.3824, 0.6349, 0.0801], ["O", 0.3939, 0.004, 0.1021], ["O", 0.786, 0.4395, 0.9551], ["O", 0.4041, 0.082, 0.4931], ["O", 0.3978, 0.839, 0.5412], ["O", 0.981, 0.9738, 0.9918], ["P", 0.2145, 0.2738, 0.2769], ["P", 0.482, 0.5526, 0.073], ["Ba", 0.7013, 0.5673, 0.3323], ["Ba", 0.0052, 0.7095, 0.6866], ["O", 0.9257, 0.5472, 0.3503], ["O", 0.2533, 0.051, 0.8488], ["O", 0.1878, 0.6097, 0.8704], ["P", 0.4529, 0.084, 0.0236], ["O", 0.1335, 0.2152, 0.1989], ["Ba", 0.6144, 0.1816, 0.606], ["P", 0.9818, 0.0017, 0.8673], ["O", 0.8199, 0.2005, 0.6183], ["O", 0.3938, 0.1942, 0.0093], ["O", 0.9522, 0.0357, 0.5929], ["O", 0.7047, 0.7692, 0.1709], ["O", 0.0561, 0.5709, 0.5146], ["O", 0.8365, 0.5612, 0.723], ["O", 0.7493, 0.3977, 0.1638], ["P", 0.4556, 0.4083, 0.4906], ["Ba", 0.2847, 0.5607, 0.2639], ["O", 0.6333, 0.6036, 0.7416], ["O", 0.0754, 0.4441, 0.9527], ["O", 0.8024, 0.8193, 0.745], ["Ba", 0.1849, 0.2227, 0.9781], ["O", 0.2729, 0.171, 0.352], ["O", 0.7372, 0.1598, 0.2604], ["O", 0.1286, 0.8869, 0.3968], ["O", 0.5708, 0.6117, 0.999], ["Ba", 0.7859, 0.0544, 0.0611], ["P", 0.3464, 0.8116, 0.6538], ["O", 0.114, 0.5634, 0.1235], ["O", 0.4535, 0.0168, 0.9005], ["O", 0.9262, 0.1657, 0.437], ["O", 0.0257, 0.1185, 0.8433], ["O", 0.262, 0.2171, 0.5588], ["P", 0.6532, 0.8314, 0.268], ["O", 0.0366, 0.9077, 0.8018], ["Ba", 0.4429, 0.5169, 0.8034], ["O", 0.5766, 0.0993, 0.0451], ["P", 0.7202, 0.5372, 0.6695], ["O", 0.3158, 0.8584, 0.917], ["O", 0.9279, 0.7282, 0.4675], ["O", 0.6995, 0.4109, 0.6772], ["O", 0.1533, 0.3498, 0.3586], ["O", 0.538, 0.0986, 0.2952], ["P", 0.9921, 0.6286, 0.4216], ["Ba", 0.5282, 0.3005, 0.1797], ["P", 0.9298, 0.1601, 0.5655], ["Ba", 0.1576, 0.0342, 0.6473], ["O", 0.6983, 0.9599, 0.2526], ["Ba", 0.1305, 0.7893, 0.0177], ["O", 0.0925, 0.6805, 0.3441], ["O", 0.7004, 0.8904, 0.9134], ["O", 0.8655, 0.2656, 0.0448], ["O", 0.3586, 0.4838, 0.4601], ["O", 0.2206, 0.7913, 0.231], ["Ba", 0.1714, 0.4051, 0.5779], ["O", 0.8489, 0.0123, 0.8313], ["P", 0.6594, 0.0779, 0.3191], ["O", 0.3764, 0.9319, 0.7274]]}, "structure_after_r2scan": {"lattice_angstrom": [[12.034, -0.336, -0.037], [-0.336, 11.546, -0.12], [-0.037, -0.12, 12.068]], "sites_fractional": [["O", 0.6747, 0.9664, 0.7192], ["P", 0.3411, 0.9799, 0.848], ["O", 0.6741, 0.7731, 0.3717], ["O", 0.2384, 0.4252, 0.8391], ["P", 0.0234, 0.5355, 0.0553], ["P", 0.3287, 0.2101, 0.4489], ["O", 0.9348, 0.4537, 0.1153], ["P", 0.818, 0.3803, 0.0709], ["O", 0.0246, 0.2277, 0.6277], ["O", 0.3663, 0.3408, 0.4216], ["Ba", 0.4954, 0.8156, 0.0148], ["O", 0.0238, 0.8436, 0.2519], ["O", 0.5169, 0.5223, 0.1937], ["O", 0.4125, 0.7154, 0.7294], ["O", 0.4309, 0.4272, 0.0248], ["Ba", 0.8849, 0.3236, 0.7946], ["Ba", 0.759, 0.6594, 0.9369], ["Ba", 0.6082, 0.7578, 0.6029], ["O", 0.5194, 0.822, 0.2391], ["Ba", 0.8832, 0.928, 0.4066], ["O", 0.575, 0.3622, 0.4332], ["O", 0.0605, 0.4849, 0.7595], ["P", 0.1437, 0.5058, 0.8546], ["Ba", 0.9266, 0.3092, 0.3031], ["O", 0.7163, 0.5612, 0.564], ["O", 0.6563, 0.0372, 0.4351], ["O", 0.9665, 0.6311, 0.9986], ["O", 0.2191, 0.7757, 0.6577], ["O", 0.2841, 0.3314, 0.1939], ["P", 0.1222, 0.8131, 0.3222], ["P", 0.7514, 0.915, 0.8018], ["O", 0.4514, 0.389, 0.6036], ["Ba", 0.3833, 0.9315, 0.3667], ["O", 0.3766, 0.6301, 0.0894], ["O", 0.4082, 0.179, 0.0111], ["O", 0.7803, 0.4357, 0.967], ["O", 0.4251, 0.1363, 0.4644], ["O", 0.3987, 0.8259, 0.5536], ["O", 0.9698, 0.9589, 0.9968], ["P", 0.1959, 0.2716, 0.2658], ["P", 0.4703, 0.5447, 0.0767], ["Ba", 0.6932, 0.5458, 0.3429], ["Ba", 0.9998, 0.7011, 0.7006], ["O", 0.9208, 0.5461, 0.3533], ["O", 0.2679, 0.0789, 0.8341], ["O", 0.1701, 0.6311, 0.8814], ["P", 0.5003, 0.155, 0.9293], ["O", 0.1071, 0.2042, 0.1985], ["Ba", 0.6059, 0.1863, 0.6157], ["P", 0.9803, 0.0026, 0.878], ["O", 0.8192, 0.1935, 0.6232], ["O", 0.5059, 0.2282, 0.8272], ["O", 0.9429, 0.0223, 0.5976], ["O", 0.6987, 0.7517, 0.1614], ["O", 0.0466, 0.5557, 0.5218], ["O", 0.8366, 0.5437, 0.7382], ["O", 0.745, 0.3912, 0.1719], ["P", 0.4742, 0.4161, 0.4835], ["Ba", 0.2906, 0.5622, 0.2759], ["O", 0.6386, 0.5968, 0.7509], ["O", 0.0723, 0.449, 0.9624], ["O", 0.8042, 0.807, 0.7571], ["Ba", 0.2078, 0.2447, 0.9842], ["O", 0.2652, 0.1738, 0.3351], ["O", 0.7371, 0.1544, 0.2708], ["O", 0.1441, 0.8944, 0.4216], ["O", 0.5559, 0.6029, 0.9962], ["Ba", 0.7836, 0.05, 0.0634], ["P", 0.3435, 0.7959, 0.6644], ["O", 0.1138, 0.5741, 0.1344], ["O", 0.4657, 0.0211, 0.8835], ["O", 0.9281, 0.1599, 0.4471], ["O", 0.0267, 0.1268, 0.8712], ["O", 0.2471, 0.203, 0.5418], ["P", 0.6439, 0.8131, 0.256], ["O", 0.0387, 0.9145, 0.8073], ["Ba", 0.472, 0.4605, 0.8124], ["O", 0.6093, 0.1463, 0.991], ["P", 0.7204, 0.521, 0.6845], ["O", 0.3056, 0.889, 0.9306], ["O", 0.9332, 0.7261, 0.4812], ["O", 0.6852, 0.3923, 0.6999], ["O", 0.1486, 0.3537, 0.3518], ["O", 0.5373, 0.0746, 0.264], ["P", 0.9915, 0.6233, 0.4322], ["Ba", 0.5186, 0.2875, 0.1804], ["P", 0.9273, 0.1518, 0.5745], ["Ba", 0.1515, 0.0162, 0.6393], ["O", 0.7002, 0.9458, 0.2504], ["Ba", 0.1264, 0.8013, 0.0383], ["O", 0.0988, 0.6803, 0.3643], ["O", 0.6953, 0.8874, 0.9142], ["O", 0.8607, 0.2608, 0.0519], ["O", 0.4576, 0.5386, 0.4479], ["O", 0.228, 0.7999, 0.2525], ["Ba", 0.17, 0.4, 0.5896], ["O", 0.8504, 0.0127, 0.8349], ["P", 0.6522, 0.0641, 0.3134], ["O", 0.3602, 0.9271, 0.7285]]}, "run_times": ["r²SCAN and HSE06 on the channel's crystal in our DFT code (8 atoms): 8 s on 16 vCPUs (Intel Xeon).", "melt, quench and vibrations of the glass with PET-MAD, 6 runs (99 atoms): 2,011 to 3,198 s each on 4 vCPUs (AMD EPYC).", "r²SCAN relaxation of the glass in our DFT code, 6 runs (99 atoms): 375 to 637 s each on 16 vCPUs (AMD EPYC, Intel Xeon).", "levels of the glass in our DFT code, once with HSE06 and twice with dielectric-dependent PBE0, 6 runs (99 atoms): 224 to 666 s each on 16 vCPUs (AMD EPYC, Intel Xeon).", "melt and quench of the insulator on the channel with PET-MAD, 10 runs (279 atoms): 1,314 to 1,644 s each on 16 vCPUs (AMD EPYC).", "r²SCAN relaxation of the stack in our DFT code, 10 runs (375 atoms): 294 to 731 s each on 16 vCPUs (Intel Xeon)."]}